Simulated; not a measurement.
{"formula": "Hf3PtAl3Ge2", "space_group": "P-62m", "property": "relaxed structure and formation energy", "method": {"name": "r²SCAN", "program": "dft", "known_error": "On alloys and other crystals with few anions or none in our tests, it missed measured formation enthalpies by 0.05 eV per atom and volumes by 1.5% on average. Its competing phases and elements may have used any of our builds. Put on one zero, their energies agreed within 0.13 meV per atom in nine of ten, but about one magnetic run in fifty ended in another state."}, "notes": ["A learned potential took the relaxation's first steps, and DFT finished it. No distortion of lower symmetry was looked for, except any that an order of spins or orbitals brings, so the crystal may be unstable against one.", "The values with spin–orbit coupling rest on a further run, with no atom moved. All the others leave it out.", "The hull is built from a list of measured and predicted phases of these elements, in the same method. Most of those were relaxed by a learned potential and then loosely by DFT, which in a few left the potential's cell as it was.", "In our tests the cohesive energies of 22 transition metals missed by 0.4 eV per atom on average, and a compound carries its elements' errors in proportion.", "The states at the Fermi level are averaged over about 0.1 eV.", "The formation energy is relative to hcp Hf, fcc Pt, fcc Al and diamond Ge.", "Our list of phases has no other structure of this formula, so none was compared."], "structure": {"cell": {"a": 6.796, "c": 3.865}, "sites": [["Hf", "3f", 0.4038, 0, 0], ["Pt", "1a", 0, 0, 0], ["Al", "3g", 0.7548, 0, 0.5], ["Ge", "2d", "1/3", "2/3", 0.5]], "relaxed_in": "r²SCAN", "before_relaxation": {"source": "a calculated one from the Alexandria database", "space_group": "P-62m", "cell": {"a": 6.826, "c": 3.892}, "sites": [["Hf", "3f", 0.4055, 0, 0], ["Pt", "1a", 0, 0, 0], ["Al", "3g", 0.7546, 0, 0.5], ["Ge", "2d", "1/3", "2/3", 0.5]]}}, "values": {"formation_energy_eV_per_atom": -0.696, "energy_above_hull_meV_per_atom": 93, "cohesive_energy_eV_per_atom": 5.51, "band_gap_eV": 0.0, "states_at_fermi_level_per_eV_per_atom": 0.56, "unenhanced_sommerfeld_coefficient_mJ_per_K2_per_mol_of_atoms": 1.33, "density_g_per_cm3": 10.28, "volume_Å3_per_atom": 17.18, "magnetic_order": "none", "formation_energy_with_spin_orbit_eV_per_atom": -0.697, "band_gap_with_spin_orbit_eV": 0.0, "states_at_fermi_level_with_spin_orbit_per_eV_per_atom": 0.53, "dimensions_of_bonding": 3, "is_polar": false, "nearest_neighbours_Å": {"Pt–Al": 2.55, "Al–Ge": 2.62, "Hf–Pt": 2.74}, "neighbours": {"Hf": "1 Pt at 2.74 Å, 4 Ge at 2.83 Å, 6 Al (2 at 3.07 and 4 at 3.08 Å) and 4 Hf at 3.58 Å", "Pt": "6 Al at 2.55 Å and 3 Hf at 2.74 Å", "Al": "2 Pt at 2.55 Å, 2 Ge at 2.62 Å, 2 Al at 2.89 Å and 6 Hf (2 at 3.07 and 4 at 3.08 Å)", "Ge": "3 Al at 2.62 Å and 6 Hf at 2.83 Å"}, "shortest_distances_of_other_pairs_Å": {"Pt–Pt": 3.87, "Ge–Ge": 3.87}, "lowest_mixture_of_other_formulas": [{"formula": "Hf5Ge4", "space_group": "Pnma", "share_of_atoms": 0.5, "formation_energy_eV_per_atom": -0.763, "structure_is_from": "the Materials Project"}, {"formula": "PtAl2", "space_group": "Fm-3m", "share_of_atoms": 0.26, "formation_energy_eV_per_atom": -0.966, "structure_is_from": "the Materials Project"}, {"formula": "HfAl3", "space_group": "I4/mmm", "share_of_atoms": 0.139, "formation_energy_eV_per_atom": -0.439, "structure_is_from": "the Materials Project"}, {"formula": "Hf6Pt7Al16", "space_group": "Fm-3m", "share_of_atoms": 0.101, "formation_energy_eV_per_atom": -0.948, "structure_is_from": "the Materials Project"}], "energy_above_that_mixture_meV_per_atom": 93}, "notes_on_the_results": {"notes": ["No lower state came from starting with parallel or opposed spins. The first, coarse run had moments, which died in the relaxation."]}, "run_times": {"relaxation_and_ground_state": ["The learned potential PET-MAD, first guess at the structure, which DFT may not use (9 atoms): 12 s on 4 vCPUs (Intel Xeon).", "r²SCAN single point, 11 runs: from 8 s (9 atoms, 243 k-points, light settings) to 33 s (18 atoms, 135 k-points, spin-polarised, light settings) on 4 vCPUs, summing to 3.3 min.", "r²SCAN single point, 3 runs (18 atoms, spin-polarised, light settings): from 22 s to 85 s (both of those: 180 k-points) on 16 vCPUs, summing to 2.3 min.", "r²SCAN relaxation, 2 runs (9 atoms, 360 k-points, spin-polarised, 6 steps): 22 s each on 16 vCPUs (AMD EPYC).", "r²SCAN single point with band energies (9 atoms, 360 k-points, bands at 144 k-points): 8 s on 16 vCPUs (AMD EPYC).", "r²SCAN single point with density of states (9 atoms, 200 k-points, 1,600-point k-mesh for the density of states): 22 s on 4 vCPUs (AMD EPYC).", "r²SCAN+SOC single point with density of states (9 atoms, 200 k-points, 1,600-point k-mesh for the density of states): 26 s on 16 vCPUs (AMD EPYC).", "Together these used 73 vCPU-minutes."]}}